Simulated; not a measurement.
{"formula": "BaZnSn2F8", "space_group": "P-1", "property": "Seebeck coefficient against doping and temperature", "of": {"carriers": "electrons"}, "method": {"name": "Boltzmann equation at a constant relaxation time, on r²SCAN's bands with spin–orbit coupling and without rVV10", "program": "The DFT code and BoltzTraP2 26.3.1", "known_error": "In our only tests with gaps over 1 eV in r²SCAN, on three oxides and TiCoSb, whose gaps reach 2.2 eV, it fell short of all 14 measured coefficients, typically by a third."}, "notes": ["BoltzTraP2 interpolated the bands from 407 k-points that symmetry leaves distinct, and misses further points near the edges by about 1 meV.", "Each mass is that of one parabolic band with as many electrons and the same conductivity or Seebeck coefficient.", "The values without an axis are for grains of all orientations side by side. In so low a symmetry the axes are the conductivity's principal ones, which are found anew at each doping and temperature.", "While one sign of carrier conducts, the coefficient depends on how the relaxation time changes with energy, and not on its length. The second set of values has scattering in proportion to the density of states, which in doped crystals missed measurements by more, nearly always falling short, and sometimes had the wrong sign.", "Doping only moves the Fermi level in the static crystal's bands, which is crude at 10²¹ per cm³. Phonon drag and polarons are left out, and whether the crystal can be so doped or so heated isn't calculated.", "The remaining notes are on the crystal's structure and ground state.", "The gap of a halide in r²SCAN+rVV10 is typically 25 to 35% too narrow, by our tests."], "caution": "The crystal's structure or ground state is in some doubt; see the notes after the results.", "values": {"net_doping_per_cm3": [1e+18, 1e+19, 1e+20, 1e+21], "seebeck_coefficient_microvolt_per_K": {"300 K": [-574, -379, -198, -81], "600 K": [-693, -496, -303, -139], "900 K": [-755, -557, -361, -178]}, "seebeck_coefficient_with_scattering_by_density_of_states_microvolt_per_K": {"300 K": [-468, -276, -124, -12], "600 K": [-598, -401, -213, -71], "900 K": [-674, -476, -283, -123]}, "seebeck_coefficient_by_axis_microvolt_per_K": {"best conducting": {"300 K": [-566, -372, -196, -106], "600 K": [-686, -488, -298, -176], "900 K": [-795, -597, -400, -211]}, "second": {"300 K": [-570, -372, -187, -77], "600 K": [-719, -522, -330, -122], "900 K": [-737, -539, -342, -156]}, "third": {"300 K": [-596, -400, -216, -41], "600 K": [-667, -468, -268, -83], "900 K": [-703, -504, -307, -122]}}, "conductivity_over_relaxation_time_1e18_per_ohm_m_s": {"300 K": [0.028, 0.28, 2.6, 22], "600 K": [0.023, 0.23, 2.3, 19], "900 K": [0.02, 0.2, 2.0, 18]}, "conductivity_over_relaxation_time_by_axis_1e18_per_ohm_m_s": {"best conducting": {"300 K": [0.034, 0.34, 3.2, 26], "600 K": [0.027, 0.27, 2.6, 27], "900 K": [0.026, 0.26, 2.6, 27]}, "second": {"300 K": [0.031, 0.31, 2.8, 25], "600 K": [0.025, 0.25, 2.5, 21], "900 K": [0.021, 0.21, 2.1, 18]}, "third": {"300 K": [0.019, 0.19, 1.9, 14], "600 K": [0.017, 0.17, 1.7, 11], "900 K": [0.012, 0.12, 1.2, 8.4]}}, "fermi_level_above_the_conduction_band_bottom_eV": {"300 K": [-0.1, -0.04, 0.03, 0.16], "600 K": [-0.27, -0.15, -0.03, 0.13], "900 K": [-0.47, -0.29, -0.11, 0.1]}, "conductivity_mass_in_electron_masses": {"300 K": [1.0, 1.0, 1.1, 1.3], "600 K": [1.2, 1.2, 1.2, 1.4], "900 K": [1.4, 1.4, 1.4, 1.6]}, "seebeck_mass_in_electron_masses": {"300 K": [1.9, 1.9, 2.0, 2.8], "600 K": [2.4, 2.4, 2.4, 2.8], "900 K": [2.5, 2.5, 2.6, 2.6]}, "highest_power_factor_over_relaxation_time_1e10_W_per_m_K2_s": {"300 K": 14, "600 K": 38, "900 K": 56}, "doping_at_that_power_factor_per_cm3": {"300 K": 1e+21, "600 K": 1e+21, "900 K": 1e+21}, "seebeck_coefficient_at_that_power_factor_microvolt_per_K": {"300 K": -81, "600 K": -139, "900 K": -178}, "with_a_coefficient_of_at_least_100_microvolt_per_K": {"highest_power_factor_over_relaxation_time_1e10_W_per_m_K2_s": {"300 K": 13}, "doping_at_that_power_factor_per_cm3": {"300 K": 5e+20}, "seebeck_coefficient_at_that_power_factor_microvolt_per_K": {"300 K": -101}}, "gap_of_these_bands_eV": 3.89}, "structure": {"cell": {"a": 4.446, "b": 6.038, "c": 7.099, "alpha": 93.69, "beta": 75.26, "gamma": 91.35}, "sites": [["Ba", "1a", 0, 0, 0], ["Zn", "1b", 0, 0, 0.5], ["Sn", "2i", 0.3939, 0.5768, 0.2871], ["F", "2i", 0.0586, 0.766, 0.6608], ["F", "2i", 0.0573, 0.2865, 0.7211], ["F", "2i", 0.4212, 0.9409, 0.3227], ["F", "2i", 0.4898, 0.2873, 1.0001]], "relaxed_in": "r²SCAN+rVV10", "starting_structure": "a calculated one from the Alexandria database"}, "ground_state": {"method": "r²SCAN+rVV10", "program": "dft", "energy_above_hull_meV_per_atom": 74, "magnetic_order": "none"}, "notes_on_the_results": {"notes": ["The bands have a gap of 3.89 eV, against a gap of 3.91 eV without spin–orbit coupling.", "Within 0.3 eV of their bottom, the conduction bands have minima at the zone-boundary point k = (0, 0.5, 0) (one valley), at the zone-boundary point k = (0.5, 0, 0) (one valley, 0.03 eV higher), at Γ (one valley, 0.13 eV higher) and at the zone-boundary point k = (0.5, −0.5, 0.5) (one valley, 0.18 eV higher). Here k is in the reciprocal axes of the conventional cell. Valleys with a barrier of under 15 meV between them count as one.", "The highest power factor is sought among the dopings of 10¹⁷ to 10²¹ per cm³ that give the coefficient the carriers' own sign, and leave the Fermi level within 0.5 eV of the gap. At 300, 600 and 900 K it is still rising at one of those limits. At 300 K its coefficient is under 100 μV/K in size, so the carriers' own conduction of heat would leave a poor thermoelectric.", "The remaining notes are on the crystal's structure and ground state.", "The crystal's relaxation moved far from the starting structure."]}, "run_times": {"this_property": ["r²SCAN single point (12 atoms, 54 k-points): 11 s on 4 vCPUs (AMD EPYC).", "r²SCAN single point (12 atoms, 224 k-points): 10 s on 16 vCPUs (AMD EPYC).", "r²SCAN single point with band energies (12 atoms, 54 k-points, bands at 195 k-points): 9 s on 16 vCPUs (AMD EPYC).", "r²SCAN single point with band energies (12 atoms, 54 k-points, bands at 37 k-points): 13 s on 4 vCPUs (AMD EPYC).", "r²SCAN+SOC single point with band energies, 3 runs (12 atoms, 54 k-points): from 26 s (bands at 32 k-points) to 95 s (bands at 297 k-points) on 16 vCPUs (Intel Xeon), summing to 2.6 min.", "BoltzTraP2, band interpolation and Boltzmann transport (12 atoms, 5 bands, 407 irreducible k-points): 9 s on 4 vCPUs (AMD EPYC).", "BoltzTraP2, band interpolation and search for valleys (12 atoms, 5 bands, 407 irreducible k-points): 6 s on 4 vCPUs (AMD EPYC).", "Together these used 50 vCPU-minutes."]}}